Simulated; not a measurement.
{"formula": "AgIn5Se8", "space_group": "P-42m", "property": "second-order optical susceptibility", "method": {"name": "r²SCAN perturbation theory to third order, for the electrons at low frequency with the ions held, on the structure from r²SCAN+rVV10", "program": "The DFT code, with our own scripts for the figures over directions", "known_error": "In our tests on CdTe, ZnGeP₂, GaAs and ZnO, whose gaps in r²SCAN are under 1.5 eV, the largest entries were 1.2, 1.2, 1.35 and 3.2 times those measured with infrared light (ZnO's by Zu et al., arXiv:2304.14532), and a smaller entry was far rougher."}, "notes": ["The response has local fields but no excitons, and keeps r²SCAN's own gap, which is about 0.7 eV on its k-mesh, though a mesh can miss the band edges.", "d is half of χ⁽²⁾, in Voigt's notation with x, y and z along a, b and c. Symmetry, and Kleinman's at low frequency, gives the entries that aren't listed, and all change sign in the inverted crystal.", "A powder's d is Kurtz and Perry's root mean square over orientations, which ignores phase matching. The largest d is a size, without its sign.", "A direction in square brackets is a lattice vector's.", "The remaining notes are on the crystal's structure and ground state.", "A real form can lie above another if it is made at high pressure or temperature. DFT can also misrank two forms, as r²SCAN puts rutile above anatase, and hcp Co above bcc.", "r²SCAN+rVV10 puts Cu's and Ag's filled d levels too high, so such a compound's gap is typically 0.6 to 1.1 eV too narrow, and can close."], "values": {"powder_d_pm_per_V": 42.5, "largest_d_with_pump_and_harmonic_polarised_alike_pm_per_V": 58.1, "light_polarised_for_that_d": "along [221]", "d_pm_per_V": {"d14": -50.3}, "refractive_indices_for_light_polarised": {"across c": 2.712, "along c": 2.701}, "miller_ratio_pm_per_V": 0.167}, "structure": {"cell": {"a": 5.799, "c": 11.761}, "sites": [["Ag", "1a", 0, 0, 0], ["In", "1b", 0.5, 0.5, 0.5], ["In", "4m", 0, 0.5, 0.2453], ["Se", "4n", 0.225, 0.225, 0.3883], ["Se", "4n", 0.2754, 0.2754, 0.8836]], "relaxed_in": "r²SCAN+rVV10", "starting_structure": "a measured one from the Crystallography Open Database"}, "ground_state": {"method": "r²SCAN+rVV10", "program": "dft", "energy_above_hull_meV_per_atom": 6, "magnetic_order": "none"}, "notes_on_the_results": {"notes": ["Miller's ratio is the powder's d over the cube of the mean linear susceptibility. The run bounds its own numerical error at 0.05 pm/V in an entry of d.", "The remaining notes are on the crystal's structure and ground state.", "The crystal lies 6 meV per atom above another structure of this formula, one built by analogy with a form of AgIn₅S₈, in space group F-43m."]}, "run_times": {"this_property": ["r²SCAN DFPT Raman tensors and χ⁽²⁾ with their ground state (14 atoms, 32 k-points, 405-point k-mesh for the density and further k-points of its own for the field's response): 36 min on 16 vCPUs (Intel Xeon)."]}}